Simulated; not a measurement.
{"material": "MoSi₂ on CdS(0001)", "family": "semiconductors under one contact", "design": {"semiconductor": "CdS", "face": "(0001)", "contact": "MoSi2"}, "name": "MoSi₂ on CdS(0001)", "semiconductor": "CdS", "semiconductor_face": "(0001)", "contact": "MoSi2", "contact_structure": "MoSi₂ type", "contact_space_group": "I4/mmm", "spin": "none, so any magnetic order is left out", "terminating_element": null, "segregated_element": null, "method": "Periodic cells of alternating semiconductor and contact, each with two interfaces and its own orientation of the contact, which takes the strain. The learned potential PET-MAD chose each cell's endings and arrangement. Our DFT code then relaxed all but the semiconductor's middle in r²SCAN (PAW, 480 eV). A barrier joins r²SCAN's Fermi level to the bulk's HSE06 band edges through the electrostatic potential in that middle, with spin–orbit coupling in the valence edge. It is the named face's, and the interface energy is the mean of that face's and the opposite one's. The interface energy is against the bulk semiconductor and the strained contact, whose strain energy is the learned potential's, at the chemical potentials given, and against the pure element for any added atoms. A relaxation has settled once its forces are under 0.12 eV/Å and the next step promises under 0.03 eV, or once they are under 0.35 eV/Å and two steps have gained under 0.03 eV.", "check_against_measurements": {"summary": "The calculated electron barriers were compared with 84 published values, for cleanly laid metals and a few silicides on 16 semiconductors, and their difference between two semiconductors under one contact was 0.42 eV off (root mean square), or 0.38 eV without two partly finished cases. Diamond, SiC, GaN and ZnO were then set aside, as their barriers had been 0.6 to 1.2 eV off in separate checks of changing the contact, and on the other eleven it was 0.30 eV off, against 0.58 eV for predicting none, with barriers that were 0.16 eV too low on average, and nearly 0.4 eV on ZnS, ZnTe and CdTe. The difference between two contacts on one III–V crystal was worse than predicting none, and so was that between two nitrides or other such compounds on Si or Ge. On Ge, counting a later comparison, six of the seven contacts that were calculated under 0.35 eV measure 0.49 to 0.60. The ordered alloys, InAs, GaSb, AlSb, AlP, BP, BAs, BeTe, CdSe, the polar faces of CdS, compound contacts on any of these but Si and Ge, hole barriers, interface energies and the effect of changing the face are unchecked.", "properties": {"electron barrier": {"bar": "missed, with an error in a change of 0.42 eV, against a bar of 0.40 and 1.50 for predicting no change, once two partly finished cases are counted", "least_change_taken_as_resolved": "0.45 eV"}}, "failed": {"a barrier's change between two contacts on one III–V crystal": "an error in a change of 0.22 eV, against a bar of 0.40 and 0.17 for predicting no change", "a barrier's change between two nitrides or other such compounds on Si or Ge": "an error in a change of 0.36 eV, against a bar of 0.40 and 0.26 for predicting no change"}}, "notes": ["with one cell, the barrier is that of the arrangement found, and another search could give a different one", "on this polar face the barrier is rough, as the potential's slope in the semiconductor's middle is followed in a straight line to the face", "every interface is clean and at 0 K; the search lets the outer 3 to 4 Å of each crystal mix, which for a reactive metal can take up most or all of the contact, as that may be only 11 Å thick", "the search is short and can miss the lowest arrangement, and the barriers have no image lowering or band bending", "the k-mesh is shifted to leave out the zone's centre, so states at a band's very edge aren't sampled; a negative barrier means that the Fermi level lies in the band, and its size is rough", "VASP supplied the band edges' small steps from the k-mesh to the true extrema, and the spin–orbit shift", "the search could add or remove outer atoms, so the element that meets the contact needn't be the one that usually ends this face"], "caution": "Some of these results are doubtful; see the notes after them.", "electron_barrier_eV": -0.33, "hole_barrier_eV": 2.49, "hse06_band_gap_eV": 2.16, "interface_energy_J_per_m2": 1.4, "values_are": "means over the cells", "cells_without_a_result": 0, "barrier_standard_error_eV": 0.14, "barrier_standard_error_is": "from the 0.14 eV by which such a contact's cells usually scatter", "chemical_potentials_against_the_elements_eV": {"Cd": -0.81, "S": -0.81, "Mo": -0.71, "Si": -0.35}, "cells": [{"contact_face": "(110)", "contact_strains_percent": [6.7, 6.3], "area_angstrom2": 60.2, "formula": "Cd27Mo17S32Si35", "electron_barrier_eV": -0.33, "hole_barrier_eV": 2.49, "interface_energy_J_per_m2": 1.4, "rough_electron_barrier_at_the_opposite_face_eV": 0.94, "k_mesh": [4, 4, 1], "largest_force_eV_per_angstrom": 0.086, "relaxation_settled": true, "thickest_mixed_layer_angstrom": 0.0, "contact_atoms": 52, "contact_atoms_over_3.6_angstrom_from_the_semiconductors": 36, "structure_from_the_learned_potential": {"lattice_angstrom": [[8.341, 0.0, 0.0], [-4.17, 7.223, 0.0], [-0.585, -3.434, 38.434]], "species": ["Si", "Si", "Si", "Si", "Si", "Mo", "Si", "Mo", "Mo", "Si", "Si", "Si", "Si", "Mo", "Mo", "Mo", "Si", "Si", "S", "S", "S", "S", "Cd", "Cd", "Cd", "S", "S", "S", "S", "Cd", "Cd", "Cd", "Cd", "S", "S", "S", "S", "Cd", "Cd", "Cd", "Cd", "S", "S", "S", "S", "Cd", "Cd", "Cd", "Cd", "S", "S", "S", "S", "Cd", "Cd", "Cd", "Cd", "S", "S", "S", "S", "Cd", "Cd", "Cd", "Cd", "S", "S", "S", "S", "Cd", "Cd", "Cd", "Cd", "S", "S", "S", "S", "Si", "Mo", "Si", "Si", "Si", "Mo", "Si", "Mo", "Mo", "Mo", "Si", "Si", "Si", "Si", "Si", "Si", "Si", "Si", "Si", "Mo", "Mo", "Mo", "Si", "Si", "Si", "Si", "Si", "Si", "Mo", "Mo", "Mo", "Si", "Si", "Si"], "cartesian_positions_angstrom": [[-0.313, 2.037, -16.638], [5.152, 2.127, -16.634], [3.828, 4.476, -16.625], [-3.14, 6.943, -16.611], [1.004, 4.56, -16.596], [2.424, 2.088, -16.67], [-0.332, 6.818, -16.565], [-1.806, 4.537, -16.586], [2.474, 6.883, -16.567], [-1.012, 3.297, -14.546], [3.103, 0.908, -14.522], [5.933, 0.947, -14.5], [1.744, 3.284, -14.498], [4.442, 3.204, -14.48], [0.406, 1.002, -14.478], [0.349, 5.662, -14.401], [3.136, 5.635, -14.331], [-2.563, 5.711, -14.296], [2.031, 6.119, -12.511], [-1.306, 5.491, -12.467], [0.727, 1.798, -12.069], [4.426, 2.761, -12.025], [2.221, 3.89, -11.264], [3.112, 0.6, -11.247], [-1.458, 3.021, -11.23], [4.168, 7.15, -9.046], [4.073, 0.03, -8.954], [-1.966, 3.551, -8.809], [2.067, 3.65, -8.785], [4.21, 2.424, -8.069], [2.112, 6.127, -8.075], [-2.176, 6.015, -8.056], [0.07, 2.194, -8.022], [2.085, 6.019, -5.5], [4.17, 2.408, -5.5], [-2.085, 6.019, -5.5], [0.0, 2.408, -5.5], [0.0, 0.0, -4.666], [-2.085, 3.612, -4.666], [4.17, 0.0, -4.666], [2.085, 3.612, -4.666], [0.0, 0.0, -2.112], [-2.085, 3.612, -2.112], [4.17, 0.0, -2.112], [2.085, 3.612, -2.112], [2.085, 6.019, -1.277], [4.17, 2.408, -1.277], [-2.085, 6.019, -1.277], [0.0, 2.408, -1.277], [2.085, 6.019, 1.277], [4.17, 2.408, 1.277], [-2.085, 6.019, 1.277], [0.0, 2.408, 1.277], [0.0, 0.0, 2.112], [-2.085, 3.612, 2.112], [4.17, 0.0, 2.112], [2.085, 3.612, 2.112], [0.0, 0.0, 4.666], [-2.085, 3.612, 4.666], [4.17, 0.0, 4.666], [2.085, 3.612, 4.666], [2.085, 6.019, 5.5], [4.17, 2.408, 5.5], [-2.085, 6.019, 5.5], [0.0, 2.408, 5.5], [2.108, 6.095, 8.044], [4.252, 2.359, 8.049], [-2.155, 5.979, 8.08], [-0.022, 2.39, 8.153], [2.123, 3.615, 8.541], [-0.047, 7.17, 8.737], [-2.088, 3.623, 8.993], [-4.157, 7.215, 9.028], [2.799, 4.106, 10.966], [-0.397, 6.992, 11.393], [6.016, 3.689, 11.651], [4.123, 6.993, 11.654], [4.02, 4.666, 12.636], [-2.18, 5.968, 12.998], [3.164, 1.123, 13.112], [0.455, 5.802, 13.114], [0.712, 1.197, 13.092], [1.795, 3.448, 13.123], [-0.701, 3.637, 13.105], [-0.33, 2.221, 15.161], [-0.166, 7.133, 15.166], [3.947, 4.688, 15.204], [-3.08, 7.003, 15.159], [-1.735, 4.684, 15.16], [2.504, 7.146, 15.202], [5.354, 2.216, 15.207], [1.268, 4.689, 15.262], [2.606, 2.371, 15.262], [4.609, 3.506, 17.381], [0.421, 5.915, 17.41], [0.425, 1.105, 17.397], [6.016, 1.067, 17.42], [1.802, 3.449, 17.414], [-2.291, 5.901, 17.376], [3.247, 5.866, 17.387], [3.244, 1.027, 17.41], [-0.921, 3.44, 17.396], [-1.652, 4.71, 19.595], [2.497, 7.131, 19.625], [2.511, 2.306, 19.618], [-0.24, 2.27, 19.625], [3.915, 4.675, 19.588], [-0.236, 7.082, 19.608], [-3.007, 7.054, 19.589], [5.328, 2.24, 19.61], [1.168, 4.632, 19.63]]}, "structure_relaxed_in_r2scan": {"lattice_angstrom": [[8.341, 0.0, 0.0], [-4.17, 7.223, 0.0], [-0.592, -3.384, 38.416]], "species": ["Si", "Si", "Si", "Si", "Si", "Mo", "Si", "Mo", "Mo", "Si", "Si", "Si", "Si", "Mo", "Mo", "Mo", "Si", "Si", "S", "S", "S", "S", "Cd", "Cd", "Cd", "S", "S", "S", "S", "Cd", "Cd", "Cd", "Cd", "S", "S", "S", "S", "Cd", "Cd", "Cd", "Cd", "S", "S", "S", "S", "Cd", "Cd", "Cd", "Cd", "S", "S", "S", "S", "Cd", "Cd", "Cd", "Cd", "S", "S", "S", "S", "Cd", "Cd", "Cd", "Cd", "S", "S", "S", "S", "Cd", "Cd", "Cd", "Cd", "S", "S", "S", "S", "Si", "Mo", "Si", "Si", "Si", "Mo", "Si", "Mo", "Mo", "Mo", "Si", "Si", "Si", "Si", "Si", "Si", "Si", "Si", "Si", "Mo", "Mo", "Mo", "Si", "Si", "Si", "Si", "Si", "Si", "Mo", "Mo", "Mo", "Si", "Si", "Si"], "cartesian_positions_angstrom": [[-0.306, 1.992, -16.595], [5.145, 2.107, -16.627], [3.836, 4.437, -16.617], [-3.111, 6.926, -16.568], [1.012, 4.496, -16.601], [2.404, 2.06, -16.663], [-0.39, 6.776, -16.556], [-1.812, 4.508, -16.562], [2.461, 6.875, -16.531], [-1.006, 3.214, -14.53], [3.08, 0.902, -14.503], [5.699, 0.858, -14.531], [1.698, 3.259, -14.44], [4.435, 3.18, -14.468], [0.417, 0.954, -14.442], [0.42, 5.614, -14.448], [3.101, 5.511, -14.38], [-2.656, 5.632, -14.256], [2.121, 6.319, -12.582], [-1.29, 5.468, -12.485], [0.762, 1.86, -12.034], [4.444, 2.682, -11.962], [2.297, 3.967, -11.321], [3.082, 0.56, -11.259], [-1.457, 3.06, -11.227], [4.167, 7.195, -9.037], [4.061, 0.058, -8.945], [-1.959, 3.583, -8.797], [2.082, 3.71, -8.828], [4.203, 2.459, -8.081], [2.097, 6.171, -8.079], [-2.179, 6.041, -8.057], [0.094, 2.255, -8.036], [2.085, 6.019, -5.5], [4.17, 2.408, -5.5], [-2.085, 6.019, -5.5], [0.0, 2.408, -5.5], [0.0, 0.0, -4.666], [-2.085, 3.612, -4.666], [4.17, 0.0, -4.666], [2.085, 3.612, -4.666], [0.0, 0.0, -2.112], [-2.085, 3.612, -2.112], [4.17, 0.0, -2.112], [2.085, 3.612, -2.112], [2.085, 6.019, -1.277], [4.17, 2.408, -1.277], [-2.085, 6.019, -1.277], [0.0, 2.408, -1.277], [2.085, 6.019, 1.277], [4.17, 2.408, 1.277], [-2.085, 6.019, 1.277], [0.0, 2.408, 1.277], [0.0, 0.0, 2.112], [-2.085, 3.612, 2.112], [4.17, 0.0, 2.112], [2.085, 3.612, 2.112], [0.0, 0.0, 4.666], [-2.085, 3.612, 4.666], [4.17, 0.0, 4.666], [2.085, 3.612, 4.666], [2.085, 6.019, 5.5], [4.17, 2.408, 5.5], [-2.085, 6.019, 5.5], [0.0, 2.408, 5.5], [2.161, 6.007, 8.021], [4.292, 2.266, 8.043], [-2.138, 5.972, 8.072], [0.021, 2.389, 8.13], [2.205, 3.507, 8.709], [0.024, 7.061, 8.789], [-2.074, 3.596, 8.925], [-4.152, 7.217, 9.049], [2.676, 4.38, 11.011], [-0.366, 7.002, 11.401], [5.954, 3.704, 11.607], [4.16, 7.061, 11.624], [4.047, 4.408, 12.69], [-2.214, 5.984, 12.969], [3.086, 1.135, 13.108], [0.367, 5.758, 13.132], [0.628, 1.314, 12.995], [1.773, 3.466, 13.15], [-0.727, 3.554, 13.044], [-0.374, 2.211, 15.14], [-0.217, 7.137, 15.161], [3.957, 4.686, 15.215], [-3.119, 7.038, 15.094], [-1.74, 4.686, 15.112], [2.468, 7.187, 15.175], [5.339, 2.216, 15.187], [1.338, 4.763, 15.228], [2.621, 2.391, 15.248], [4.626, 3.529, 17.362], [0.419, 5.926, 17.394], [0.425, 1.111, 17.363], [6.004, 1.087, 17.413], [1.774, 3.463, 17.386], [-2.297, 5.924, 17.37], [3.261, 5.889, 17.366], [3.225, 1.041, 17.399], [-0.925, 3.47, 17.36], [-1.656, 4.732, 19.588], [2.497, 7.145, 19.628], [2.51, 2.328, 19.609], [-0.244, 2.293, 19.625], [3.885, 4.684, 19.578], [-0.229, 7.108, 19.607], [-3.016, 7.073, 19.577], [5.312, 2.246, 19.616], [1.163, 4.657, 19.619]]}}], "notes_on_the_results": {"notes": ["in cell 1 the two interfaces together are rich in the semiconductor's anions, as the search could choose among a face's endings and add atoms; a real contact with fewer to draw on could have another barrier", "the chemical potentials given are in the middle of the range that the two crystals allow; the search could add or remove atoms at those, as if from a reservoir, and the interface energy includes what that gained; had the two crystals been their only source, with pure elements left over, the same cells would give about 2.0 J/m², or less if those elements reacted in turn", "at electron barriers under 0.18 eV the Fermi level is inside r²SCAN's own conduction band, whose electrons may hold the barrier up", "the calculated gap is 0.2 to 0.4 eV narrower than the measured one"]}, "run_times": ["structure search with the learned potential PET-MAD (111 atoms): 649 s on 16 vCPUs (AMD EPYC).", "r²SCAN relaxation in our DFT code (111 atoms): 329 s on 16 vCPUs (Intel Xeon).", "r²SCAN single point in our DFT code (111 atoms): 291 s on 16 vCPUs (AMD EPYC)."]}